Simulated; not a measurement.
{"formula": "Ra2Ca(BO3)2", "space_group": "C2/m", "property": "spin–orbit splittings at the band edges", "method": {"name": "r²SCAN with spin–orbit coupling", "program": "dft", "known_error": "In our tests on 11 semiconductors with no atom heavier than tellurium, r²SCAN's split-off energies were typically 5% under the measured ones (in Carrier and Wei, arXiv:cond-mat/0403409), while its gaps are usually too narrow, and its spin splittings have had only one test against measurement (Sakano et al., arXiv:1205.3005)."}, "notes": ["The bands, and so the gap, were made self-consistent with spin–orbit coupling, with no atom moved.", "The crystal has an inversion, which with time reversal keeps every level twofold, so no band's spins are split.", "Coordinates of k are in the reciprocal axes of the conventional cell.", "The remaining notes are on the crystal's structure and ground state.", "Nearly all the compounds of Ra from which the hull is built are copies of like elements' compounds, so a missing competing phase is likelier than usual.", "The gap in r²SCAN is typically 20 to 30% too narrow, by our tests."], "values": {"r²SCAN_gap_without_the_coupling_eV": 4.86, "r²SCAN_gap_with_the_coupling_eV": 4.87, "valence_top_at": "near k = (0.48, 0, −0.55)", "conduction_bottom_at": "Γ", "valence_spin_splitting_meV": 0, "valence_spin_splitting_coefficient_α_eV_Å": 0, "conduction_spin_splitting_meV": 0, "conduction_spin_splitting_coefficient_α_eV_Å": 0}, "structure": {"cell": {"a": 9.83, "b": 5.547, "c": 6.706, "beta": 119.14}, "sites": [["Ra", "4i", 0.2158, 0, 0.6815], ["Ca", "2a", 0, 0, 0], ["B", "4i", 0.4283, 0, 0.2401], ["O", "4i", 0.274, 0, 0.1908], ["O", "8j", -0.0047, 0.2838, 0.7415]], "relaxed_in": "r²SCAN", "starting_structure": "a guess, made by putting other elements into another crystal's structure, with its cell estimated from like compounds, by learned potentials and a fit to DFT's volumes"}, "ground_state": {"method": "r²SCAN", "program": "dft", "energy_above_hull_meV_per_atom": 0, "magnetic_order": "none"}, "notes_on_the_results": {"notes": ["Without the coupling, neither edge is a threefold level that lies clear of the other bands, so no split-off energy is given."]}, "run_times": {"this_property": ["r²SCAN+SOC single point with band energies (11 atoms, 60 k-points, with a search for the band edges over many further k-points): 4.3 min on 16 vCPUs (Intel Xeon)."]}}